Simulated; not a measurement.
{"formula": "SrCa2Si6", "space_group": "C2/m", "property": "optical response and colour of a metal", "method": {"name": "r²SCAN", "program": "dft", "known_error": "In our tests on 21 metals, its reflectance near 633 nm missed the measured one by 4 percentage points in the median, but by 19 to 28 in copper, TiN and AuAl₂, and in an earlier test by 38 in VN."}, "notes": ["The spectrum is that of independent particles, without local fields or spin–orbit coupling. The free electrons' damping isn't calculated, but taken as 0.1 eV. The transitions between bands are smeared by 0.1 eV, and their lifetimes, which would smooth peaks and dips, are left out.", "A reflectance is a flat surface's at normal incidence, and the colour is that of its mirror reflection in daylight. They and ε are means over polarisations. The film is free-standing and has that mean ε, and the sunlight is AM1.5G. The sphere is far smaller than the wavelength, and a value for a range is a mean over photon energy. The dip is the lowest clear local minimum from 390 to 750 nm, and its place is only rough.", "The lowest plasmon is taken as the first energy at which ε₁ rises through zero with an ε₂ under 2, or under 5 if that zero is sharp. The strongest peak of energy loss can lie far higher. Over 8 eV ε₁ often grazes zero, so the plasmon can be many eV wide, and another zero could have counted. Its energy hasn't been tested against measurement."], "structure": {"cell": {"a": 12.103, "b": 3.92, "c": 8.4, "beta": 92.46}, "sites": [["Sr", "2a", 0, 0, 0], ["Ca", "4i", 0.3295, 0, 0.6673], ["Si", "4i", 0.0855, 0, 0.5769], ["Si", "4i", 0.2539, 0, 0.084], ["Si", "4i", 0.4171, 0, 0.2586]], "relaxed_in": "r²SCAN", "starting_structure": "a calculated one from the Materials Project"}, "values": {"unscreened_plasma_energy_of_free_electrons_eV": 2.91, "least_unscreened_plasma_energy_over_polarisations_eV": 2.33, "polarisation_of_plasmon_and_onset": "in the direction in which the crystal conducts best", "lowest_plasmon_eV": 14.1, "interband_onset_eV": null, "reflectance_percent": {"450 nm": 40, "550 nm": 45, "633 nm": 43, "650 nm": 43}, "permittivity_at_633_nm": {"ε1": 14, "ε2": 14}, "dip_in_reflectance": {"wavelength_nm": 460, "reflectance_percent": 39}, "interband_ε2": {"0.5 eV": 0.54, "0.75 eV": 1.8, "1 eV": 3.3, "1.25 eV": 5.0, "1.5 eV": 6.8, "2 eV": 14, "3 eV": 14, "5 eV": 8.8}, "colour_CIELAB": {"L*": 72, "a*": -2, "b*": 4, "C*": 5}, "sunlight_absorbed_by_an_opaque_piece_percent": 60, "daylight_through_a_10_nm_film_percent": 28, "width_of_hyperbolic_range_eV": 0.0, "absorption_of_a_small_sphere_in_water_um2_per_um3": {"400 to 700 nm": 8.9, "700 to 1350 nm": 2.6}, "mean_interband_ε2_from_800_to_2500_nm": 3.5}, "ground_state": {"method": "r²SCAN", "program": "dft", "energy_above_hull_meV_per_atom": 18, "magnetic_order": "none"}, "notes_on_the_results": {"notes": ["The free electrons' plasma energy is 2.91 eV (3.2 along b, 3.1 at 34° from c and 2.3 at 32° from a). The plasmon is given for light polarised in the direction in which the crystal conducts best. That polarisation's ε₁ first rises through zero at 0.73 eV, but with an ε₂ of 4.3 that is too damped to count as a plasmon. With such a loss a zero counts only if its width is under a fifth of its energy, and this one's width is 0.16 eV, which depends on the assumed damping. The lowest zero that is sharp, or has little loss, is the plasmon at 14.10 eV.", "Up to 8 eV, the mean ε₂ of the transitions between bands has local peaks of 15 at 2.3 eV and 26 at 3.4 eV. For light polarised in the direction in which the crystal conducts best, the ε₂ of the transitions between bands is already over 1 at 0.3 eV, the lowest energy that is looked at, so no onset is given. But it falls under 1 higher up. Counting only energies below 5 eV, it stays there longest from 0.33 eV, and that stretch ends at 0.64 eV. A clear window, in which it stays under 1 just above the plasmon, is looked for only where the plasmon lies under 5 eV.", "At 633 nm, depending on the polarisation, the reflectance runs from 42 to 47%, a contrast of 5 points.", "Between 0.5 and 5 eV, a small sphere of it in water absorbs with its most prominent peak at 0.67 eV, where its cross-section for each volume is 12 μm² per μm³ and ε is −2.8 + 4.1i for the polarisation that absorbs most. By 5 eV that cross-section has risen further, to 50. The sphere's plasmon needs ε₁ near −3.5 and a small ε₂.", "From 3.56 eV to 4.94 eV, ε₁ is negative for one polarisation and positive for another, and that is the widest of several such stretches. But to count as hyperbolic it has to be larger in size than ε₂ in both, and no such range is 0.05 eV wide. Within that stretch it comes nearest at 4.36 eV, where ε is −9.9 + 13i at 37° from c and 5.0 + 7.7i at 34° from a."]}, "run_times": {"this_property": ["r²SCAN single point with independent-particle optics (9 atoms, 324 k-points, 100 bands, k·p interpolation between the k-points): 2.2 min on 4 vCPUs (AMD EPYC)."]}}